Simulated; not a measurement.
{"conductor": "Cu (fcc)", "boundary": "Σ5 (210)[001] symmetric tilt boundary", "disorientation_deg": 36.9, "guest": "N", "series": ["The resistance that guests add to the Σ5 (210)[001] symmetric tilt boundary of Cu (fcc)", "The resistance that N adds to conductors' grain boundaries"], "method": "Landauer transmission at zero bias between two semi-infinite perfect crystals, from plane-wave PAW DFT in our DFT code, in r²SCAN, PBEsol and LAK (the meta-GGA of Lebeda, Aschebrock and Kümmel), all on one structure. The junction's potential comes from a slab of 62 atoms, with about 15 Å or more of each crystal, k-points that span 38 Å or more, a Gaussian smearing of 0.1 eV and no search for lower electronic states. The program then solved that slab again with Fermi–Dirac occupations at 300 K, on k-points that it chose for an error of 1% in the resistance (512 inequivalent ones in r²SCAN, where the table of runs counts the first run's). Each crystal's potential comes from a bulk run of its own. The plane waves fade out smoothly around 510 eV in r²SCAN, 480 eV in PBEsol and 570 eV in LAK. The conductance per area, G, is averaged over the electrons' energies at 300 K, with the atoms at rest, and is summed over 683 inequivalent k-points in r²SCAN, which the program refined. With G₁ and G₂ the perfect crystals' ballistic conductances, the specific resistance is 1/G − (1/G₁ + 1/G₂)/2, a formula that takes the arriving electrons' directions to be randomised. 1 fΩ m² is 10⁻¹⁵ Ω m². Those sizes and methods are of the cell with 7.0 guests per nm². The clean boundary has the same cutoffs, in its own repeat.", "structure_found_by": "The clean boundary is flat, ordered and at 0 K. 1,082 trials on interatomic potentials, ranked by the learned potential PET-MAD, proposed its forms. r²SCAN relaxed the best in a periodic bicrystal, whose boundaries are about 12 Å apart, and this is the lowest that ended soundly, or the simplest that ties with it. It was then set between two perfect crystals at r²SCAN's lattice, which were held at the offset of that bicrystal's grains, and r²SCAN relaxed the 19 Å between them again, in a slab with about 7 Å or more of each. At 1.17 guests per nm², a learned potential proposed the guest's sites, r²SCAN relaxed 6 of them, and the lowest sound one was taken. Each denser cell starts from that site in a smaller repeat, with no new search, so it needn't be the lowest form at its coverage, and whether it would form wasn't calculated. Every cell was relaxed as a bicrystal with guests at one of its two boundaries, whose grains could part and slide, and then between perfect crystals as the clean one was. The guests are an ordered array, and not a random one. The dilute guest had no moment over 0.1 μB, so no cell has spin.", "tests": "On 15 ordered grain boundaries in 11 conductors, 25 Å of each crystal in the slab changed the resistance by at most 0.5%. Relaxing a region about 10 Å thicker around each of those boundaries changed its resistance by at most 2%. As a second code, SIESTA with TBtrans repeated 200 of our smaller ordered boundaries in PBEsol, on the same structures and by the same formula. Of those, 95 had a guest, and 183 were drawn at random. It gave no result on 2 more. Our DFT code's whole resistance differed from SIESTA's by a median 1.3%, and by at most 20%. In seven null tests, in which the guest was the host's own atom in a shaken supercell, the resistance came within 1.5% of the clean boundary's, and our margin for a real change is twice that. Without the refined run, what the guests add in the main method moved by a median 0.2% of the clean boundary's resistance, and by at most 3%, in 51 cells of 19 cases. A null test at copper's coherent twin was then 3.6% off, so without that run the margin is 7% at a boundary that reflects under a tenth.", "lab_check": "We found no usable measurement of what a known amount of an impurity adds to a boundary's resistance. On elemental metals' clean boundaries this method missed its lab check, as in earlier studies, since real polycrystals resisted up to several times as much.", "the_dilute_site": {"about": "In r²SCAN, PBEsol and RPBE, on r²SCAN's structures, scaled to each method's lattice, at a fixed length and at 0 K. A negative energy favours the boundary over the guest's lowest site in the bulk. In 20 tests, twice the area moved such an energy by about 0.04 eV on average (3 to 6% of the mean size), and by 0.2 eV at most. The lab check above isn't of these energies.", "sort": "an added atom", "distance_from_the_boundary's_plane_A": 0.0, "segregation_energy_eV": {"r²SCAN": -0.78, "PBEsol": -0.75, "RPBE": -0.61}}, "by_coverage": [{"guests_per_nm2": 1.17, "guests'_spacing_along_their_rows_and_between_those_A": [8.8, 9.8], "results": {"r²SCAN": {"specific_resistance_fOhm_m2": 0.33, "conductance_per_fOhm_m2": 0.8374, "perfect_crystal's_ballistic_conductance_per_fOhm_m2": 1.16, "percent_of_channels_reflected": 27.6, "program's_estimate_of_the_k_sum's_error_in_the_conductance_percent": 0.6}, "PBEsol": {"specific_resistance_fOhm_m2": 0.325, "conductance_per_fOhm_m2": 0.8425, "perfect_crystal's_ballistic_conductance_per_fOhm_m2": 1.16, "percent_of_channels_reflected": 27.3, "program's_estimate_of_the_k_sum's_error_in_the_conductance_percent": 0.7}, "LAK": {"specific_resistance_fOhm_m2": 0.336, "conductance_per_fOhm_m2": 0.8315, "perfect_crystal's_ballistic_conductance_per_fOhm_m2": 1.15, "percent_of_channels_reflected": 28.0, "program's_estimate_of_the_k_sum's_error_in_the_conductance_percent": 0.7}}, "clean_boundary's_specific_resistance_fOhm_m2": {"r²SCAN": 0.142, "PBEsol": 0.14, "LAK": 0.146}, "added_resistance_fOhm_m2": {"r²SCAN": 0.188, "PBEsol": 0.185, "LAK": 0.19}, "added_as_percent_of_the_clean": {"r²SCAN": 132, "PBEsol": 132, "LAK": 130}, "agreement": "All 3 methods with a value have it raise the resistance, by 130% to 132%.", "in_r²SCAN": {"guest's_neighbours_within_1.25_times_its_shortest_bonds_A": {"Cu": [1.94, 1.94, 1.95, 1.95, 1.98, 1.98]}, "widening_over_the_clean_boundary_A": 0.08, "grains'_slide_from_the_start_A": 0.0, "largest_change_in_a_distance_under_3.5_A_from_the_start_A": 0.02, "guest's_Bader_charge_e": -1.24}}, {"guests_per_nm2": 3.5, "guests'_spacing_along_their_rows_and_between_those_A": [4.4, 6.5], "doubts": ["Some of these results are doubtful; see the notes after them."], "results": {"r²SCAN": {"specific_resistance_fOhm_m2": 0.688, "conductance_per_fOhm_m2": 0.6447, "perfect_crystal's_ballistic_conductance_per_fOhm_m2": 1.16, "percent_of_channels_reflected": 44.3, "program's_estimate_of_the_k_sum's_error_in_the_conductance_percent": 0.7}, "PBEsol": {"specific_resistance_fOhm_m2": 0.669, "conductance_per_fOhm_m2": 0.6531, "perfect_crystal's_ballistic_conductance_per_fOhm_m2": 1.16, "percent_of_channels_reflected": 43.7, "program's_estimate_of_the_k_sum's_error_in_the_conductance_percent": 0.6}, "LAK": {"specific_resistance_fOhm_m2": 0.708, "conductance_per_fOhm_m2": 0.6351, "perfect_crystal's_ballistic_conductance_per_fOhm_m2": 1.15, "percent_of_channels_reflected": 45.0, "program's_estimate_of_the_k_sum's_error_in_the_conductance_percent": 0.6}}, "clean_boundary's_specific_resistance_fOhm_m2": {"r²SCAN": 0.142, "PBEsol": 0.14, "LAK": 0.146}, "added_resistance_fOhm_m2": {"r²SCAN": 0.546, "PBEsol": 0.529, "LAK": 0.562}, "added_as_percent_of_the_clean": {"r²SCAN": 384, "PBEsol": 379, "LAK": 385}, "agreement": "All 3 methods with a value have it raise the resistance, by 379% to 385%.", "in_r²SCAN": {"guest's_neighbours_within_1.25_times_its_shortest_bonds_A": {"Cu": [1.94, 1.94, 1.97, 1.98, 2.0, 2.0]}, "widening_over_the_clean_boundary_A": 0.2, "grains'_slide_from_the_start_A": 0.0, "largest_change_in_a_distance_under_3.5_A_from_the_start_A": 0.66, "guest's_Bader_charge_e": -1.24}, "notes_on_the_results": {"doubts": ["From its start at the searched site the grains slid by 0.0 Å, and neighbours' distances changed by up to 0.7 Å. So the boundary has changed its form, and the added resistance includes that."]}}, {"guests_per_nm2": 7.0, "guests'_spacing_along_their_rows_and_between_those_A": [3.6, 4.0], "results": {"r²SCAN": {"specific_resistance_fOhm_m2": 1.4, "conductance_per_fOhm_m2": 0.4418, "perfect_crystal's_ballistic_conductance_per_fOhm_m2": 1.16, "percent_of_channels_reflected": 61.9, "program's_estimate_of_the_k_sum's_error_in_the_conductance_percent": 0.7}, "PBEsol": {"specific_resistance_fOhm_m2": 1.31, "conductance_per_fOhm_m2": 0.4615, "perfect_crystal's_ballistic_conductance_per_fOhm_m2": 1.16, "percent_of_channels_reflected": 60.2, "program's_estimate_of_the_k_sum's_error_in_the_conductance_percent": 0.7}, "LAK": {"specific_resistance_fOhm_m2": 1.51, "conductance_per_fOhm_m2": 0.4215, "perfect_crystal's_ballistic_conductance_per_fOhm_m2": 1.15, "percent_of_channels_reflected": 63.5, "program's_estimate_of_the_k_sum's_error_in_the_conductance_percent": 0.8}}, "clean_boundary's_specific_resistance_fOhm_m2": {"r²SCAN": 0.142, "PBEsol": 0.14, "LAK": 0.146}, "added_resistance_fOhm_m2": {"r²SCAN": 1.26, "PBEsol": 1.17, "LAK": 1.36}, "added_as_percent_of_the_clean": {"r²SCAN": 886, "PBEsol": 834, "LAK": 931}, "agreement": "All 3 methods with a value have it raise the resistance, by 834% to 931%.", "in_r²SCAN": {"guest's_neighbours_within_1.25_times_its_shortest_bonds_A": {"Cu": [1.81, 1.81, 1.96, 1.96, 2.11, 2.12]}, "widening_over_the_clean_boundary_A": 0.41, "grains'_slide_from_the_start_A": 0.01, "largest_change_in_a_distance_under_3.5_A_from_the_start_A": 0.38, "guest's_Bader_charge_e": -1.27}}], "the_boundary": {"about": "In r²SCAN, for the clean boundary in the periodic bicrystal. A bond joins atoms within 3.05 Å. An atom is disturbed if its neighbours lie, as a root mean square, over a tenth of the shortest bond from their places in either grain.", "lattice_constants_A": [3.576, 3.576, 3.576], "energy_J_m2": 0.999, "excess_volume_A3_per_A2": 0.35, "repeat's_area_A2": 14.3, "the_boundary's_plane_is": "a mirror", "disturbed_atoms_per_nm2": 35.0, "net_bonds_missing_per_nm2": 21.0, "shortest_distances_A": {"bicrystal": {"Cu–Cu": 2.27}, "bulk": {"Cu–Cu": 2.53}}}, "structure_at_7.0_guests_per_nm2": {"guest's_place_among_the_atoms_between_counted_from_0": 12, "repeat_in_the_plane_A": [[3.5757, 0.0, 0.0], [-1.7878, 3.9977, 0.0]], "lower_crystal": {"fills_the_heights_below_A": 2.974, "vectors_A": [[-3.5757, 0.0, 0.0], [-1.7878, -3.9977, 0.0], [-1.7878, -1.5991, 0.7995]], "atoms_A": [["Cu", 0.893, 0.79, 5.773]]}, "atoms_between_A": [["Cu", 0.893, 1.591, 3.369], ["Cu", 0.893, 3.991, 4.174], ["Cu", -0.895, 2.392, 4.97], ["Cu", 0.893, 0.789, 5.769], ["Cu", 0.893, 3.183, 6.573], ["Cu", 2.681, 1.58, 7.36], ["Cu", -0.895, 3.977, 8.174], ["Cu", 0.893, 2.4, 8.981], ["Cu", 2.681, 0.796, 9.741], ["Cu", -0.895, 3.195, 10.633], ["Cu", 0.893, 1.589, 11.288], ["Cu", 0.893, 3.809, 12.547], ["N", 0.893, 0.096, 12.552], ["Cu", 0.893, 1.593, 13.813], ["Cu", -0.895, 3.2, 14.466], ["Cu", 2.681, 0.802, 15.361], ["Cu", 0.893, 2.406, 16.12], ["Cu", 0.893, -0.015, 16.926], ["Cu", 2.681, 1.587, 17.74], ["Cu", 0.893, 3.191, 18.527], ["Cu", 0.893, 0.797, 19.331], ["Cu", -0.895, 2.4, 20.13], ["Cu", 2.681, 0.002, 20.926], ["Cu", 0.893, 1.6, 21.731]], "upper_crystal": {"fills_the_heights_above_A": 22.125, "vectors_A": [[3.5757, 0.0, 0.0], [1.7878, 3.9977, 0.0], [1.7878, 1.5991, 0.7995]], "atoms_A": [["Cu", 0.893, 3.199, 18.528]]}}, "run_times": ["r²SCAN relaxation between two leads, in our DFT code, 2 runs (41 to 42 atoms): 29 to 103 s each on 16 vCPUs (AMD EPYC).", "r²SCAN relaxation of a bicrystal and its third vector, in our DFT code, 2 runs (180 to 181 atoms): 15 to 18 s each on one H200.", "r²SCAN relaxation between two leads, in our DFT code, 2 runs (83 to 247 atoms): 13 to 42 s each on one H200.", "r²SCAN transmission in our DFT code, 2 runs (123 to 367 atoms): 285 to 6,095 s each on one H200.", "PBEsol transmission in our DFT code, 2 runs (123 to 367 atoms): 266 to 4,978 s each on one H200.", "LAK transmission in our DFT code, 2 runs (123 to 367 atoms): 356 to 6,621 s each on one H200.", "r²SCAN transmission in our DFT code, 2 runs (61 to 62 atoms): 3,770 to 10,436 s each on 32 vCPUs (AMD EPYC).", "PBEsol transmission in our DFT code, 2 runs (61 to 62 atoms): 4,529 to 8,380 s each on 32 vCPUs (AMD EPYC).", "LAK transmission in our DFT code, 2 runs (61 to 62 atoms): 4,638 to 16,650 s each on 32 vCPUs (AMD EPYC, Intel Xeon).", "r²SCAN relaxation of a bicrystal and its third vector, in our DFT code, 4 runs (30 to 61 atoms): 11 to 87 s each on 16 vCPUs (AMD EPYC)."]}